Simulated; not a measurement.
{"series": "N going under Pt(111)", "what_changes": "the coverage", "about": "These values are gathered from the members' own records, and the series may have further members that aren't given here. A pair of members is compared in the methods that have both. The methods disagree on it if two put it in opposite orders, each by more than any stated margin, and it's otherwise too close to tell if one is within that margin. Signs are counted likewise. A percentage is null where the mean size is within the margin. Agreement between methods doesn't show that they're right.", "quantities": [{"quantity": "the shallow state's energy over that on the face, in eV", "methods_and_checks": ["Plane-wave PAW DFT in VASP 6.6.1, with its usual datasets at 450 eV. rev-vdW-DF2 made the structures, from the proposals of the learned potential PET-MAD. RPBE, BEEF-vdW and r²SCAN+rVV10 are single points on those, with all lengths scaled to each one's own lattice. The face is an ideal one, in a small cell with no other defect, and energies are electronic unless they say otherwise. The shallow zone is the first 2 to 3 Å under the face, and the deep one the next as many. The values are for one atom going under, while any others stay on the face. Our check against measurements, mostly quoted ones, had only lone atoms in pure metals, with no halogen and only two on a lattice site. It added the interstitials' zero-point energies. For the deepest H's energy against the enthalpy of solution in the bulk, in 14 cases (H), rev-vdW-DF2 was off by a mean 0.11 eV (24% of their mean size), and by 21% in the changes between them, which met our mark. The first figure is 42% in RPBE, 52% in BEEF-vdW and 23% in r²SCAN+rVV10. For the face's state against the deepest, beside the enthalpy of segregation, in 15 cases (C, S, Si and H), rev-vdW-DF2 was off by a mean 0.29 eV (23% of their mean size), and by 56% in the changes between them, which missed our mark. The first figure is 25% in RPBE, 25% in BEEF-vdW and 30% in r²SCAN+rVV10. Those on a lattice site were off by 0.70 eV (50%) and 0.75 eV (79%), against measurements that we had marked beforehand as weak. For the barriers against measured ones, most of which are of diffusion in the bulk and were set beside the inner hop's, in 15 cases (C, H, N and O), rev-vdW-DF2 was off by a mean 0.24 eV (18% of their mean size), and by 34% in the changes between them, which missed our mark. The first figure is 17% in RPBE, 19% in BEEF-vdW and 19% in r²SCAN+rVV10."], "members": [{"member": "2.1 on each nm²", "rev-vdW-DF2": 0.68, "RPBE": 0.72, "BEEF-vdW": 0.66, "r²SCAN+rVV10": 0.64}, {"member": "4.2 on each nm²", "note": "The state on the face isn't the lowest that was found. A structure with two guests bonded lies 1.20 eV lower, in rev-vdW-DF2 on the structures' mesh, and such structures weren't sought for themselves.", "rev-vdW-DF2": 0.64, "RPBE": 0.7, "BEEF-vdW": 0.64, "r²SCAN+rVV10": 0.58}, {"member": "10.6 on each nm²", "note": "The state on the face isn't the lowest that was found. A structure with two guests bonded lies 3.73 eV lower, in rev-vdW-DF2 on the structures' mesh, and such structures weren't sought for themselves.", "rev-vdW-DF2": 0.19, "RPBE": 0.19, "BEEF-vdW": 0.16, "r²SCAN+rVV10": 0.11}], "agreement": {"margin": 0.05, "all methods": {"on_each_member's_sign": {"agree": 3, "disagree": 0}, "on_each_pair's_order": {"agree": 2, "disagree": 0, "too_close_to_tell": 1}}, "RPBE against rev-vdW-DF2": {"on_each_member's_sign": {"agree": 3, "disagree": 0}, "on_each_pair's_order": {"agree": 2, "disagree": 0, "too_close_to_tell": 1}, "mean_difference": 0.0333, "mean_absolute_difference_as_percent_of_the_mean_size": 6.6, "mean_absolute_difference_in_changes_between_members_as_percent_of_their_mean_size": 12.2}, "BEEF-vdW against rev-vdW-DF2": {"on_each_member's_sign": {"agree": 3, "disagree": 0}, "on_each_pair's_order": {"agree": 2, "disagree": 0, "too_close_to_tell": 1}, "mean_difference": -0.0167, "mean_absolute_difference_as_percent_of_the_mean_size": 3.3, "mean_absolute_difference_in_changes_between_members_as_percent_of_their_mean_size": 6.1}, "r²SCAN+rVV10 against rev-vdW-DF2": {"on_each_member's_sign": {"agree": 3, "disagree": 0}, "on_each_pair's_order": {"agree": 2, "disagree": 0, "too_close_to_tell": 1}, "mean_difference": -0.06, "mean_absolute_difference_as_percent_of_the_mean_size": 11.9, "mean_absolute_difference_in_changes_between_members_as_percent_of_their_mean_size": 8.2}}}, {"quantity": "the deep state's energy over that on the face, in eV", "methods_and_checks": ["Plane-wave PAW DFT in VASP 6.6.1, with its usual datasets at 450 eV. rev-vdW-DF2 made the structures, from the proposals of the learned potential PET-MAD. RPBE, BEEF-vdW and r²SCAN+rVV10 are single points on those, with all lengths scaled to each one's own lattice. The face is an ideal one, in a small cell with no other defect, and energies are electronic unless they say otherwise. The shallow zone is the first 2 to 3 Å under the face, and the deep one the next as many. The values are for one atom going under, while any others stay on the face. Our check against measurements, mostly quoted ones, had only lone atoms in pure metals, with no halogen and only two on a lattice site. It added the interstitials' zero-point energies. For the deepest H's energy against the enthalpy of solution in the bulk, in 14 cases (H), rev-vdW-DF2 was off by a mean 0.11 eV (24% of their mean size), and by 21% in the changes between them, which met our mark. The first figure is 42% in RPBE, 52% in BEEF-vdW and 23% in r²SCAN+rVV10. For the face's state against the deepest, beside the enthalpy of segregation, in 15 cases (C, S, Si and H), rev-vdW-DF2 was off by a mean 0.29 eV (23% of their mean size), and by 56% in the changes between them, which missed our mark. The first figure is 25% in RPBE, 25% in BEEF-vdW and 30% in r²SCAN+rVV10. Those on a lattice site were off by 0.70 eV (50%) and 0.75 eV (79%), against measurements that we had marked beforehand as weak. For the barriers against measured ones, most of which are of diffusion in the bulk and were set beside the inner hop's, in 15 cases (C, H, N and O), rev-vdW-DF2 was off by a mean 0.24 eV (18% of their mean size), and by 34% in the changes between them, which missed our mark. The first figure is 17% in RPBE, 19% in BEEF-vdW and 19% in r²SCAN+rVV10."], "members": [{"member": "2.1 on each nm²", "rev-vdW-DF2": 1.63, "RPBE": 1.65, "BEEF-vdW": 1.53, "r²SCAN+rVV10": 1.62}, {"member": "4.2 on each nm²", "note": "The state on the face isn't the lowest that was found. A structure with two guests bonded lies 1.20 eV lower, in rev-vdW-DF2 on the structures' mesh, and such structures weren't sought for themselves.", "rev-vdW-DF2": 1.11, "RPBE": 1.11, "BEEF-vdW": 1.01, "r²SCAN+rVV10": 1.03}, {"member": "10.6 on each nm²", "note": "The state on the face isn't the lowest that was found. A structure with two guests bonded lies 3.73 eV lower, in rev-vdW-DF2 on the structures' mesh, and such structures weren't sought for themselves.", "rev-vdW-DF2": -0.43, "RPBE": -0.43, "BEEF-vdW": -0.48, "r²SCAN+rVV10": -0.59}], "agreement": {"margin": 0.05, "all methods": {"on_each_member's_sign": {"agree": 3, "disagree": 0}, "on_each_pair's_order": {"agree": 3, "disagree": 0}}, "RPBE against rev-vdW-DF2": {"on_each_member's_sign": {"agree": 3, "disagree": 0}, "on_each_pair's_order": {"agree": 3, "disagree": 0}, "mean_difference": 0.00667, "mean_absolute_difference_as_percent_of_the_mean_size": 0.6, "mean_absolute_difference_in_changes_between_members_as_percent_of_their_mean_size": 1.0}, "BEEF-vdW against rev-vdW-DF2": {"on_each_member's_sign": {"agree": 3, "disagree": 0}, "on_each_pair's_order": {"agree": 3, "disagree": 0}, "mean_difference": -0.0833, "mean_absolute_difference_as_percent_of_the_mean_size": 7.9, "mean_absolute_difference_in_changes_between_members_as_percent_of_their_mean_size": 2.4}, "r²SCAN+rVV10 against rev-vdW-DF2": {"on_each_member's_sign": {"agree": 3, "disagree": 0}, "on_each_pair's_order": {"agree": 3, "disagree": 0}, "mean_difference": -0.0833, "mean_absolute_difference_as_percent_of_the_mean_size": 7.9, "mean_absolute_difference_in_changes_between_members_as_percent_of_their_mean_size": 7.3}}}, {"quantity": "the barrier from the face to the shallow state, in eV", "methods_and_checks": ["Plane-wave PAW DFT in VASP 6.6.1, with its usual datasets at 450 eV. rev-vdW-DF2 made the structures, from the proposals of the learned potential PET-MAD. RPBE, BEEF-vdW and r²SCAN+rVV10 are single points on those, with all lengths scaled to each one's own lattice. The face is an ideal one, in a small cell with no other defect, and energies are electronic unless they say otherwise. The shallow zone is the first 2 to 3 Å under the face, and the deep one the next as many. The values are for one atom going under, while any others stay on the face. Our check against measurements, mostly quoted ones, had only lone atoms in pure metals, with no halogen and only two on a lattice site. It added the interstitials' zero-point energies. For the deepest H's energy against the enthalpy of solution in the bulk, in 14 cases (H), rev-vdW-DF2 was off by a mean 0.11 eV (24% of their mean size), and by 21% in the changes between them, which met our mark. The first figure is 42% in RPBE, 52% in BEEF-vdW and 23% in r²SCAN+rVV10. For the face's state against the deepest, beside the enthalpy of segregation, in 15 cases (C, S, Si and H), rev-vdW-DF2 was off by a mean 0.29 eV (23% of their mean size), and by 56% in the changes between them, which missed our mark. The first figure is 25% in RPBE, 25% in BEEF-vdW and 30% in r²SCAN+rVV10. Those on a lattice site were off by 0.70 eV (50%) and 0.75 eV (79%), against measurements that we had marked beforehand as weak. For the barriers against measured ones, most of which are of diffusion in the bulk and were set beside the inner hop's, in 15 cases (C, H, N and O), rev-vdW-DF2 was off by a mean 0.24 eV (18% of their mean size), and by 34% in the changes between them, which missed our mark. The first figure is 17% in RPBE, 19% in BEEF-vdW and 19% in r²SCAN+rVV10."], "members": [{"member": "2.1 on each nm²", "rev-vdW-DF2": 0.86, "RPBE": 0.86, "BEEF-vdW": 0.83, "r²SCAN+rVV10": 0.87}, {"member": "4.2 on each nm²", "note": "The state on the face isn't the lowest that was found. A structure with two guests bonded lies 1.20 eV lower, in rev-vdW-DF2 on the structures' mesh, and such structures weren't sought for themselves.", "rev-vdW-DF2": 0.88, "RPBE": 0.9, "BEEF-vdW": 0.88, "r²SCAN+rVV10": 0.88}, {"member": "10.6 on each nm²", "note": "The state on the face isn't the lowest that was found. A structure with two guests bonded lies 3.73 eV lower, in rev-vdW-DF2 on the structures' mesh, and such structures weren't sought for themselves.", "rev-vdW-DF2": 1.56, "RPBE": 1.45, "BEEF-vdW": 1.45, "r²SCAN+rVV10": 1.64}], "agreement": {"margin": 0.05, "all methods": {"on_each_member's_sign": {"agree": 3, "disagree": 0}, "on_each_pair's_order": {"agree": 2, "disagree": 0, "too_close_to_tell": 1}}, "RPBE against rev-vdW-DF2": {"on_each_member's_sign": {"agree": 3, "disagree": 0}, "on_each_pair's_order": {"agree": 2, "disagree": 0, "too_close_to_tell": 1}, "mean_difference": -0.03, "mean_absolute_difference_as_percent_of_the_mean_size": 3.9, "mean_absolute_difference_in_changes_between_members_as_percent_of_their_mean_size": 18.6}, "BEEF-vdW against rev-vdW-DF2": {"on_each_member's_sign": {"agree": 3, "disagree": 0}, "on_each_pair's_order": {"agree": 2, "disagree": 0, "too_close_to_tell": 1}, "mean_difference": -0.0467, "mean_absolute_difference_as_percent_of_the_mean_size": 4.2, "mean_absolute_difference_in_changes_between_members_as_percent_of_their_mean_size": 15.7}, "r²SCAN+rVV10 against rev-vdW-DF2": {"on_each_member's_sign": {"agree": 3, "disagree": 0}, "on_each_pair's_order": {"agree": 2, "disagree": 0, "too_close_to_tell": 1}, "mean_difference": 0.03, "mean_absolute_difference_as_percent_of_the_mean_size": 2.7, "mean_absolute_difference_in_changes_between_members_as_percent_of_their_mean_size": 11.4}}}]}